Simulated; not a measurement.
{"material": "amorphous Si₈₈N₁₂ at 2.424 g/cm³", "nominal_atomic_percent": {"N": 12.0, "Si": 88.0}, "how_its_cells_were_made": "Learned potentials (NEPs) cooled 6 melts of about 100 atoms (starting temperature 2500 to 3200 K) at 20 to 330 K/ps, at the stated density. Of several coolings of each, the amorphous one of lowest energy was annealed by the learned potential PET-MAD. The amorphous ones were 5 from NEP89 and 1 from the NEP fitted to PBEsol. VASP, in r²SCAN+rVV10 without spin, then relaxed each glass's atoms at 0 K. Springs hindered gas molecules from forming while it was hot. The density is an input. So fast a quench leaves far more dangling bonds than a real film has, and the composition may really crystallise or unmix.", "cell": "Number 3 of 6. One cell's values scatter about the glass's.", "atoms_in_the_cell": {"N": 12, "Si": 88}, "structure": {"method": "A learned potential's quench, last relaxed in r²SCAN+rVV10 by our DFT code.", "cubic_cell_side_angstrom": 12.183, "positions_angstrom": {"N": [[9.38, 2.66, 0.61], [8.04, 6.14, 6.63], [3.12, 5.54, 1.87], [0.26, 5.85, 1.75], [3.55, 9.53, 2.8], [6.43, 9.88, 3.32], [1.94, 10.06, 0.4], [7.14, 9.89, 6.12], [8.1, 11.95, 4.07], [5.36, 11.78, 5.06], [11.48, 4.42, 11.84], [1.73, 7.1, 11.99]], "Si": [[4.75, 5.49, 1.15], [6.92, 10.51, 1.72], [3.87, 1.08, 11.38], [6.47, 2.7, 5.45], [3.56, 0.48, 1.45], [6.26, 6.38, 9.61], [6.21, 9.84, 10.35], [7.51, 4.21, 3.99], [2.21, 10.1, 3.78], [5.43, 9.42, 0.26], [7.51, 0.41, 2.49], [3.7, 5.71, 5.6], [10.66, 5.96, 4.54], [6.28, 3.8, 1.96], [6.82, 10.87, 4.69], [9.06, 9.77, 0.93], [8.92, 6.01, 0.21], [0.9, 0.86, 8.41], [10.16, 3.5, 8.47], [4.97, 1.23, 4.53], [5.17, 4.2, 6.63], [2.49, 6.77, 10.45], [5.87, 7.51, 1.48], [1.76, 8.37, 7.31], [5.07, 8.76, 3.25], [9.55, 0.19, 9.88], [0.45, 6.56, 3.35], [8.05, 3.82, 0.37], [1.72, 5.96, 6.98], [0.09, 7.77, 11.8], [9.8, 6.46, 6.73], [11.57, 0.46, 2.92], [8.63, 6.79, 10.15], [0.27, 8.93, 3.25], [0.44, 1.82, 11.48], [3.48, 10.29, 1.21], [4.14, 2.73, 8.15], [1.45, 3.38, 3.91], [10.23, 8.73, 6.57], [10.74, 0.55, 6.21], [4.48, 11.21, 6.49], [1.74, 5.67, 0.79], [6.95, 5.25, 7.69], [2.52, 5.39, 3.55], [9.06, 7.54, 3.78], [11.25, 1.75, 9.6], [5.24, 0.64, 8.08], [5.24, 8.4, 8.89], [8.96, 0.95, 0.78], [9.02, 12.16, 7.64], [4.46, 5.43, 10.95], [0.92, 5.5, 9.23], [1.92, 0.35, 10.43], [10.41, 9.41, 4.35], [7.62, 0.85, 11.03], [7.37, 6.44, 5.01], [11.19, 5.93, 0.48], [10.77, 11.44, 1.1], [0.38, 11.39, 6.9], [1.81, 10.27, 10.82], [10.59, 5.76, 8.86], [8.31, 9.11, 9.59], [5.64, 12.08, 10.28], [2.34, 10.34, 6.07], [0.71, 3.98, 6.06], [8.43, 9.94, 7.31], [2.08, 2.35, 7.09], [11.94, 9.37, 7.91], [9.85, 11.71, 4.33], [2.97, 8.72, 9.31], [6.95, 3.05, 10.66], [8.23, 7.65, 1.62], [1.76, 0.15, 3.21], [11.56, 2.82, 2.87], [5.62, 9.18, 6.74], [9.85, 10.26, 10.86], [2.66, 1.59, 4.87], [4.58, 3.15, 10.43], [11.08, 3.01, 0.62], [0.95, 4.1, 11.24], [5.48, 1.58, 2.31], [9.87, 3.8, 4.21], [0.3, 9.68, 1.0], [10.75, 2.95, 6.25], [7.28, 1.49, 7.28], [7.87, 3.32, 8.59], [11.89, 9.38, 10.2], [5.19, 7.49, 5.2]]}}, "density": {"method": "It's an input.", "g_per_cm3": 2.42}, "pressure": {"method": "The static pressure at that density, in r²SCAN+rVV10 by our DFT code.", "known_error": "It was within 1.5 GPa of VASP's in 19 films. It depends on the quench, and isn't a prediction of a deposited film's stress.", "gpa": 0.4}, "thermal_conductivity": {"method": "Calculated by the harmonic theory of Allen and Feldman, in r²SCAN+rVV10 without spin, by our plane-wave PAW DFT code. That relaxed the cell's atoms again at its volume, to 0.003 eV/Å, and found its force constants by perturbation theory, at 500 eV and the k-point (¼, ¼, ¼). They were interpolated to 4×4×4 wavevectors, with the long-ranged forces of the Born charges. A mode's diffusivity sums its couplings to the others by the heat flux, and we gave that sum's delta function a Gaussian's standard deviation of 1.2 meV, which is four spacings of the lower half of the modes. The modes have Bose–Einstein statistics, and the structure is frozen at every temperature. Anharmonicity, the long free paths of sound waves, any electrons' heat and a film's interfaces are left out.", "known_error": "It failed its check, and can read far too low. For 17 films of silicon nitride, silicon and carbon at room temperature, it gave a median 0.7 of the measured value, and 0.4 to 1.0 for eight in ten. It told them apart no better than one constant does. Hydrogenated silicon came out at a third of the measured value, and a bulk diamond-like carbon at under a tenth. Three carbon films read 0.8 to 1.5 at room temperature, and 0.4 to 0.9 at 100 K.", "cautions": ["Some of these results are doubtful; see the notes after them."], "at_300_k_w_per_m_k": 0.863, "along_x_y_and_z_at_300_k_w_per_m_k": [0.911, 0.836, 0.84], "by_temperature_w_per_m_k": {"100 K": 0.496, "150 K": 0.666, "200 K": 0.765, "250 K": 0.825, "300 K": 0.863, "400 K": 0.905, "500 K": 0.926, "600 K": 0.939}, "notes_on_the_results": {"cautions": ["In this cell, halving or doubling the Gaussian changes the value at 300 K by 15%.", "In this cell, halving or doubling the Gaussian changes the value at 100 K by 25%."]}}, "dielectric_response": {"method": "Perturbation theory in r²SCAN+rVV10 by our DFT code, on a shifted 2×2×2 mesh, with the ions' part from the harmonic modes at Γ. One soft mode can dominate that part in a cell.", "known_error": "These weren't checked against measurements, and defect levels in a quenched cell's gap can inflate them. In 16 cells the electronic constant was a median 7% above that of a method in VASP, and the static one 11%.", "electronic_dielectric_constant": 13.9, "static_dielectric_constant": 15.2, "mean_born_charges_e": {"N": -3.58, "Si": 0.49}}, "run_times": ["r²SCAN+rVV10 relaxation, perturbation theory with a field and Allen–Feldman sums in our DFT code (100 atoms): 793 s on 16 vCPUs (AMD EPYC)."]}